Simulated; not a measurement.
{"formula": "PrP3O9", "space_group": "C222_1", "property": "lattice thermal conductivity", "of": {"temperature_K": 600}, "method": {"name": "the phonons' Boltzmann equation with three-phonon, four-phonon and isotope scattering, and wave-like tunnelling between branches, on forces from r²SCAN", "program": "Our DFT code, phono3py 4.13 and FourPhonon 1.3, with our own scripts for the force constants", "known_error": "In our tests near 300 K, some in PBEsol, crystals that were too anharmonic for this method or had imaginary modes came out at 0.3 to 4 times the measured value."}, "notes": ["An element's sites are numbered in the order in which the structure lists them.", "Wavevectors q are in the reciprocal axes of the conventional cell.", "Our tests of these vibrations against measurement had no crystal with a partly filled 4f shell in the core.", "The remaining notes are on the crystal's structure and ground state.", "Pr is calculated as trivalent, with its 4f electrons held in the core, so their moment and levels are left out. Its PAW file is pslibrary's, regenerated with an added f projector that was set by agreement with VASP.", "Pr's filled 4f level can really lie above the anions' bands, and narrow the gap greatly.", "The gap in r²SCAN is usually too narrow, unless a real 4f level lies inside it."], "caution": "Some of these results are doubtful; see the notes after them.", "values": {"conductivity_W_per_m_K": null}, "structure": {"cell": {"a": 8.601, "b": 11.269, "c": 7.361}, "sites": [["Pr", "4a", 0.1241, 0, 0], ["P", "4a", 0.7482, 0, 0], ["P", "8c", 0.009, 0.3259, 0.5475], ["O", "4b", 0, 0.6233, 0.25], ["O", "8c", 0.0213, 0.1968, 0.9583], ["O", "8c", 0.1387, 0.3914, 0.0421], ["O", "8c", 0.1527, 0.3731, 0.4631], ["O", "8c", 0.1539, 0.0196, 0.3333]], "relaxed_in": "r²SCAN", "starting_structure": "a measured one from the Crystallography Open Database"}, "ground_state": {"method": "r²SCAN", "program": "our DFT code", "energy_above_hull_meV_per_atom": 0, "magnetic_order_without_4f_moments": "none"}, "notes_on_the_results": {"notes": ["The conductivity isn't settled, since the calculation gives its phonons a mean width of 19.6% of their frequencies, counting none as over 100%, which is too wide for the method, whose limit is 8%. That width may be the method's error, since the crystal has stiff bonds, with phonons up to 1365 cm⁻¹, and where such bonds swing, as in a molecular ion, this method can overstate four-phonon scattering. Without four-phonon scattering, whose calculated rates are unsure once they are so high, the mean width would be 5.2%. The fitted force constants give no imaginary phonon.", "The solution itself came to 0.98 W/(m K), as a mean over directions. That and the figures below may be far off, and count as no values. In our tests, crystals that were too anharmonic mostly came out at 0.4 to 0.9 times their measured conductivities, but CuI at 4 times. The force constants were fitted to the forces in 70 randomly displaced supercells, with Born charges found by perturbation theory in our DFT code with r²SCAN.", "By direction, the solution came to 0.99 W/(m K) along a, 1.05 along b and 0.89 along c.", "The heat capacity is 2.56 MJ/(m³ K). In displacements as large as classical thermal motion's, the cubic forces are 19% of the harmonic ones. The strongest bonds set that figure, which says little of a loosely held atom. Over all the modes, most of which carry little heat, the phonons' widths are on average 19.6% of their frequencies, and would be 5.2% without four-phonon scattering. Four-phonon collisions make 55% of the scattering of those that carry the heat.", "Half of the heat is carried by phonons below 214 cm⁻¹, and nine tenths below 1047, in a spectrum that reaches 1365 and whose widest gap runs from 801 to 939. Half is carried by free paths of over 0.26 nm, in modes that hold 11% of the heat capacity. Half is carried by phonons that are faster than 1.3 km/s, and half by those that live longer than 0.23 ps. These medians follow whichever modes still carry the heat, so more scattering can raise them.", "By frequency, in steps of 200 cm⁻¹ from zero, the shares of the heat are 49, 15, 15, 8, 2 and 7%, with 3% above 1200. By branch, counted from the lowest at each wavevector, the first 6 carry 5, 4, 6, 3, 3 and 4%, and the other 72 together 76%.", "These are the 8 modes with the largest shares of the heat on this mesh of 210 wavevectors, each with its number of equivalent wavevectors, its frequency, speed and lifetime, and their joint share: branch 3 at q = (0, 0, 1/7), ×2, 38 cm⁻¹, 5.2 km/s, 1.1 ps, 3.3%; branch 1 at q = (0, 1/3, 0), ×2, 18 cm⁻¹, 1.5 km/s, 3.5 ps, 1.6%; branch 2 at q = (0, 1/3, 0), ×2, 31 cm⁻¹, 3.2 km/s, 0.66 ps, 1.3%; branch 3 at q = (1/5, 0, 1/7), ×4, 40 cm⁻¹, 3.0 km/s, 0.51 ps, 1.1%; branch 5 at q = (0, 1/3, 3/7), ×4, 70 cm⁻¹, 3.5 km/s, 0.41 ps, 1.0%; branch 4 at q = (1/5, 0, 0), ×2, 52 cm⁻¹, 5.6 km/s, 0.19 ps, 0.9%; branch 6 at q = (0, 1/3, 3/7), ×4, 71 cm⁻¹, 3.5 km/s, 0.27 ps, 0.6%; branch 2 at q = (0, 1/3, 1/7), ×4, 40 cm⁻¹, 4.2 km/s, 0.11 ps, 0.6%. The modes nearest Γ also stand for the longer waves that the mesh misses, so their shares, and those of the lowest frequencies, depend on the mesh. The four-phonon rates are sampled at random, so the lifetime and share of a mode that is scattered mostly that way can be far off.", "It would be 49% higher without four-phonon scattering, the same with one isotope of each element, and the same by relaxation times, which treat every collision as resisting the flow. Tunnelling between modes gives 87% of it, or 0.84 W/(m K), which is left out of the shares of the heat above. In grains of 100 nm, whose walls scatter every phonon, it is 0.97 W/(m K), or 99% as much. That includes 0.84 W/(m K) of tunnelling, which was calculated again with the walls' scattering added to the modes' widths. Of the heat in those grains, tunnelling aside, half is carried below 218 cm⁻¹ and nine tenths below 1048, and the lowest three branches carry 15%. With tunnelling, the conductivity within such a grain is 0.99 W/(m K) along a, 1.05 along b and 0.89 along c. Tunnelling isn't calculated again for the mean values without four-phonon scattering and with one isotope of each element, but is held at 0.84 W/(m K).", "By the fitted force constants, the lowest optical mode at Γ is 38 cm⁻¹, with 92% of its kinetic energy on O (35% on O3 and 30% on O4); and the lowest mode of the waves that double the cell, at q = (0, 0, 1/2), is 32 cm⁻¹, with 68% of its kinetic energy on O (35% on O4 and 16% on O2) and 25% on Pr. Under 40 cm⁻¹ the fit can be off by tens of cm⁻¹, and can hide a weak instability. A mode can be low because its atoms are heavy, so these shares needn't show which atom is held most loosely.", "At 600 K its phonons are strongly damped. Heat then also shifts their frequencies, which is left out, and can change the value by a third or more. The widths and the four-phonon share may be too high, and the conductivity too low, since the crystal has stiff bonds, with phonons up to 1365 cm⁻¹, and where such bonds swing, as in a molecular ion, this method can overstate four-phonon scattering. The 4f levels of Pr, which scatter phonons and hold heat in a real crystal, are left out.", "Its harmonic spectrum, by frozen waves, leaves it unsettled whether any mode is imaginary. The lowest came out at 9i cm⁻¹ at q = (1/3, 0, 0).", "The remaining notes are on the crystal's structure and ground state.", "Learned potentials relaxed some other structures of this formula and put them higher, and DFT didn't calculate them, so one may still be lower."]}, "run_times": {"this_property": ["Drawing of randomly displaced supercells: 4 s on 4 vCPUs (Intel Xeon).", "Our DFT code, r²SCAN single point, 74 runs: from 7 s (78 atoms, 4 k-points) to 35 s (130 atoms, 2×2×2 k-mesh) on 16 vCPUs (AMD EPYC), summing to 21 min.", "Our DFT code, r²SCAN DFPT permittivity and Born charges with their ground state (26 atoms, 36 k-points, 48-point k-mesh for the field's response in a reduced basis): 3.3 min on 16 vCPUs (AMD EPYC).", "phono3py and FourPhonon, phonon Boltzmann transport with three-phonon scattering and randomly sampled four-phonon processes, after a fit of force constants to given forces (26 atoms, 210 three-phonon q-points): 5.9 min on 16 vCPUs (AMD EPYC).", "Together these used 7.9 vCPU-hours."]}}